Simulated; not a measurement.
{"formula": "PbGdF5", "space_group": "C2/c", "property": "orbital make-up of the electronic states", "method": {"name": "r²SCAN, with Löwdin's projections of the states", "program": "our DFT code", "known_error": "In our tests on 61 crystals, our DFT code and VASP agreed within 0.05 eV on a centre and 1 point on a share nine times in ten, but another choice of orbitals often changes a share by 10 to 60% of itself, and typically moves a centre by 0.1 eV, or by 0.3 for an early metal's d and 0.7 for a metal's p."}, "notes": ["Our DFT code projects the states on free atoms' orbitals, made orthogonal by Löwdin's method, and our own script averages over energy, so counts and shares are approximate.", "A shell's centre is the mean energy of the middle 80% of its filled states, over all its element's atoms, and its marks are the means around their 10% and 90% points. Its count includes its share of the bonds, so a formally empty shell has one too.", "What a shell has below the lowest energy that is counted, as in the 2s bands of N, O and F, is left out, so its count can be short.", "r²SCAN puts Gd's filled 4f states about 3 eV too high, and its empty ones too low.", "Energies are from the valence-band top, and states are counted down to −12 eV, or −17 for Pb 6s. A shell may have gaps between its marks, so its centre is a mean and needn't be a level. Weight in a distant band can pull a mark far out, and the centre too.", "The shares of the highest filled and the lowest empty state are means over any states that are degenerate with them. Those within 0.3 eV can differ, since a flatter band nearby can outweigh that state.", "The rest of the states lies in shells that aren't named, such as most elements' outer s, or in no orbital, as between the atoms. Most metals' empty p shells aren't projected on, so their neighbours' counts and shares take in part of that weight.", "The d shell of Gd is wide enough to take in part of the neighbours' states, so its weight in the filled states can be too high.", "These states are calculated without spin–orbit coupling, which would split Gd 4f and Pb 6p.", "The remaining notes are on the crystal's structure and ground state.", "Without spin–orbit coupling, the gap in r²SCAN of a halide of Tl or Pb is typically about 10% too narrow.", "With spin–orbit coupling a gap in r²SCAN is usually too narrow, so it needn't be nearer the real one than the gap without.", "r²SCAN can choose the wrong magnetic order, or give one to a crystal that really has none."], "caution": "The crystal's structure or ground state is in some doubt; see the notes after the results.", "structure": {"cell": {"a": 4.341, "b": 15.986, "c": 5.815, "beta": 93.09}, "sites": [["Pb", "4e", 0, 0.1786, 0.25], ["Gd", "4e", 0, 0.4243, 0.25], ["F", "4e", 0, 0.8754, 0.25], ["F", "8f", 0.0074, 0.3088, 0.0021], ["F", "8f", 0.2335, 0.4614, 0.601]], "relaxed_in": "r²SCAN", "starting_structure": "a calculated one, made by putting other elements into a structure from the Materials Project or the Crystallography Open Database and relaxing it with the learned potential PET-OMat"}, "values": {"filled_shells": {"Pb 6s": {"electrons_per_atom": 1.9, "centre_eV": -4.04, "lower_mark_eV": -6.0, "upper_mark_eV": -0.1}, "Pb 6p": {"electrons_per_atom": 0.6, "centre_eV": -3.04, "lower_mark_eV": -3.7, "upper_mark_eV": -1.8}, "Gd 5d": {"electrons_per_atom": 1.0, "centre_eV": -2.99, "lower_mark_eV": -4.2, "upper_mark_eV": -1.8}, "Gd 4f": {"electrons_per_atom": 7.1, "centre_eV": -1.23, "lower_mark_eV": -2.1, "upper_mark_eV": -0.8}, "F 2p": {"electrons_per_atom": 5.6, "centre_eV": -2.19, "lower_mark_eV": -3.5, "upper_mark_eV": -1.0}}, "shares_within_0.3_eV_of_the_valence_band_top_percent": {"F 2p": 62, "Pb 6s": 32, "Gd 4f": 4, "Gd 5d": 1, "the rest": 1}, "shares_within_0.3_eV_of_the_conduction_band_bottom_percent": {"Gd 4f": 94, "Pb 6p": 4, "F 2p": 1, "Gd 5d": 1, "the rest": 1}, "shares_of_the_highest_filled_state_percent": {"F 2p": 62, "Pb 6s": 32, "Gd 4f": 5, "Gd 5d": 1, "the rest": 1}, "shares_of_the_lowest_empty_state_percent": {"Pb 6p": 65, "Gd 5d": 13, "F 2p": 4, "the rest": 17}, "other_spins_edge_below_the_valence_band_top_eV": 0.07, "other_spins_edge_above_the_conduction_band_bottom_eV": 0.06, "top_and_bottom_have_opposite_spins": false}, "ground_state": {"method": "r²SCAN", "program": "our DFT code", "energy_above_hull_meV_per_atom": 10, "magnetic_order": "ferromagnetic", "kind_of_order_is_decided_in_this_method": false}, "notes_on_the_results": {"notes": ["The remaining notes are on the crystal's structure and ground state.", "The magnetic order is undecided, since the lowest states are too close to rank with confidence.", "The gap depends on the order: in r²SCAN and on the same k-points, another state, with opposed spins and no net moment, has a gap that is 0.06 eV wider."]}, "run_times": {"this_property": ["Our DFT code, r²SCAN single point with density of states (14 atoms, 180 k-points, 1,690-point k-mesh for the density of states, spin-polarised): 3.1 min on 16 vCPUs (Intel Xeon)."]}}